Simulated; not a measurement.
{"formula": "Fe3O2(O2)3", "space_group": "R-3m", "property": "magnetic moments under pressure", "method": {"name": "r²SCAN+U (U = 2.5 eV on Fe), from cells of slightly less and more volume with the shape and atoms relaxed, at 0 K", "program": "dft", "known_error": "In our tests of r²SCAN on three strongly magnetic metals, the net moment's fall with pressure was within 12% of the measured one in two of them, but three times too small in YFe₂, and in 29 crystals whose d ln m/d ln V was 1 or more, another meta-GGA found no magnetic order in half, and typically differed by a factor of two in the rest."}, "notes": ["The remaining notes are on the crystal's structure and ground state.", "A non-collinear magnetic order, of which none was calculated, may be lower.", "The crystal's O₂ or O₃ groups have unpaired electrons, which r²SCAN+U spreads into a band. The superoxides of K, Rb and Cs are really insulators (Kováčik et al., 2012, arXiv:1206.1423), and this crystal may well be one too.", "r²SCAN+U can choose the wrong magnetic order, or give one to a crystal that really has none."], "caution": "Some of these results are doubtful; see the notes after them.", "values": {"log_moment_slope_with_log_volume": 0.16, "hydrostatic_bulk_modulus_GPa": 156}, "structure": {"cell": {"a": 6.617, "c": 9.422}, "sites": [["Fe", "9d", 0.5, 0, 0.5], ["O", "6c", 0, 0, 0.1368], ["O", "18f", 0.3956, 0, 0]], "relaxed_in": "r²SCAN+U (U = 2.5 eV on Fe)", "starting_structure": "a calculated one, made by putting other elements into a structure from the Materials Project or the Crystallography Open Database and relaxing it with the learned potential PET-OMat"}, "ground_state": {"method": "r²SCAN+U", "program": "dft", "energy_above_hull_meV_per_atom": 257, "magnetic_order": "antiferromagnetic"}, "notes_on_the_results": {"notes": ["With 2% less and more volume (steps of 0.02 in ln V), and the shape and atoms relaxed, in the same magnetic order, the pressure changes by +3.25 and −2.97 GPa, which is a bulk modulus of 156 GPa. Each 1% of volume changes a by 0.28% and c by 0.43%.", "The integral of the spin density's size, which is 1.29 μB per atom, changes by −0.35% when squeezed and by +0.31% when stretched, so d ln m/d ln V is 0.16.", "Its elastic constants didn't settle whether the structure is mechanically stable, and these results are for it with its symmetry kept.", "The remaining notes are on the crystal's structure and ground state.", "In its magnetic order, a distortion strains the crystal by up to 0.7% and shifts atoms by up to 0.02 Å, which is averaged out in the structure that is given."]}, "run_times": {"this_property": ["r²SCAN+U relaxation in a fixed cell, 7 runs (22 atoms, 400 k-points, spin-polarised): from 58 s (2 steps) to 2.5 min (7 steps) on 16 vCPUs (AMD EPYC), summing to 12 min."]}}